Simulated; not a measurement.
{"formula": "Sr8Mg2Zn", "space_group": "C2/m", "property": "magnetic moments under pressure", "method": {"name": "r²SCAN, from cells of slightly less and more volume with the shape and atoms relaxed, at 0 K", "program": "dft", "known_error": "In our tests of r²SCAN on three strongly magnetic metals, the net moment's fall with pressure was within 12% of the measured one in two of them, but three times too small in YFe₂, and in 29 crystals whose d ln m/d ln V was 1 or more, another meta-GGA found no magnetic order in half, and typically differed by a factor of two in the rest."}, "notes": ["The remaining notes are on the crystal's structure and ground state.", "r²SCAN can give a metal moments that are too large, or that the real one lacks, and can choose the wrong order."], "caution": "The crystal's structure or ground state is in some doubt; see the notes after the results.", "values": {"log_moment_slope_with_log_volume": 1.03, "hydrostatic_bulk_modulus_GPa": 15.3}, "structure": {"cell": {"a": 21.169, "b": 6.028, "c": 7.949, "beta": 107.52}, "sites": [["Sr", "4i", 0.0928, 0, 0.4294], ["Sr", "4i", 0.1513, 0, 0.9628], ["Sr", "4i", 0.2921, 0, 0.7012], ["Sr", "4i", 0.4769, 0, 0.2109], ["Mg", "4i", 0.3162, 0, 0.275], ["Zn", "2a", 0, 0, 0]], "relaxed_in": "r²SCAN", "starting_structure": "a calculated one from the Alexandria database"}, "ground_state": {"method": "r²SCAN", "program": "dft", "energy_above_hull_meV_per_atom": 54, "magnetic_order": "ferromagnetic", "kind_of_order_is_decided_in_this_method": false}, "notes_on_the_results": {"notes": ["With 2% less and more volume (steps of 0.02 in ln V), and the shape and atoms relaxed, in the same magnetic order, the pressure changes by +0.32 and −0.30 GPa, which is a bulk modulus of 15.3 GPa. Each 1% of volume changes a by 0.43%, b by 0.25% and c by 0.28%, and the angles too.", "The integral of the spin density's size, which is 0.25 μB per atom, changes by −2.31% when squeezed and by +1.80% when stretched, so d ln m/d ln V is 1.03. The net moment changes by +0.051 and −0.007 μB per formula unit.", "The remaining notes are on the crystal's structure and ground state.", "The magnetic order is undecided, since the lowest states are too close to rank with confidence."]}, "run_times": {"this_property": ["r²SCAN relaxation in a fixed cell, 9 runs (11 atoms, 200 k-points, spin-polarised): from 1.7 min (1 step) to 4.3 min (4 steps) on 16 vCPUs (Intel Xeon), summing to 25 min."]}}